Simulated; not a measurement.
{"formula": "Na2CeUCl8", "space_group": "P2/m", "property": "Bader charges", "method": {"name": "r²SCAN+U (U = 1 eV on Ce and 1 eV on uranium), with Bader's analysis of the density", "program": "our DFT code", "known_error": "In our tests on over 100 crystals, our DFT code's and VASP's mean charges of an element differed by 0.01 e in the median, and by about 0.3 e at most, in perchlorates, where our DFT code's match a calculation with all the electrons."}, "notes": ["A Bader charge is not an oxidation state: in a salt it's usually smaller, and in an alloy it also counts how the atoms share the space.", "Our own script averages the atoms' charges, and gives any maximum of the density on a bond between two like atoms of a non-metal or metalloid to those atoms.", "The values leave out spin–orbit coupling.", "The remaining notes are on the crystal's structure and ground state.", "The ground state's moments on uranium are the spins alone, without the orbital moments that spin–orbit coupling brings. The real moments on uranium, and their order, may be quite different, or they may vanish.", "In our tests on UO₂, CeO₂ and CeF₃, the gap in r²SCAN+U was about 1 to 3 eV too narrow (against the measured gaps in Chen and Kaltsoyannis, J. Phys. Chem. C 126, 11426, 2022; Lukens et al., Chemical Science, 2023; and Itoh et al., Journal of Luminescence, 2009).", "With spin–orbit coupling a gap in r²SCAN+U is usually too narrow, so it needn't be nearer the real one than the gap without.", "r²SCAN+U can choose the wrong magnetic order, or give one to a crystal that really has none."], "caution": "The crystal's structure or ground state is in some doubt; see the notes after the results.", "values": {"mean_charges_e": {"Na": 0.89, "Ce": 2.12, "U": 2.15, "Cl": -0.76}, "mean_basin_volumes_Å3": {"Na": 9.6, "Ce": 20.4, "U": 22.1, "Cl": 36.4}}, "structure": {"cell": {"a": 6.378, "b": 8.593, "c": 6.534, "beta": 92.03}, "sites": [["Na", "2i", 0, 0.2513, 0], ["Ce", "1g", 0.5, 0, 0.5], ["U", "1h", 0.5, 0.5, 0.5], ["Cl", "2m", 0.2264, 0, 0.1733], ["Cl", "2n", 0.2285, 0.5, 0.1692], ["Cl", "4o", 0.276, 0.2507, 0.665]], "relaxed_in": "r²SCAN+U (U = 1 eV on Ce and 1 eV on uranium)", "starting_structure": "a calculated one from the Alexandria database"}, "ground_state": {"method": "r²SCAN+U", "program": "our DFT code", "energy_above_hull_meV_per_atom": 66, "magnetic_order": "ferromagnetic", "kind_of_order_is_decided_in_this_method": false}, "notes_on_the_results": {"notes": ["The remaining notes are on the crystal's structure and ground state.", "The magnetic order is undecided, since the lowest states are too close to rank with confidence.", "The magnetic order is in doubt, since the runs that ranked the orders may have filled the orbitals differently."]}, "run_times": {"this_property": ["Our DFT code, r²SCAN+U single point with Bader charges (12 atoms, 108 k-points, spin-polarised): 79 s on 16 vCPUs (Intel Xeon)."]}}